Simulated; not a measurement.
{"formula": "MoPdPt6", "space_group": "P4/mmm", "property": "electric field gradients and quadrupole couplings", "method": {"name": "r²SCAN", "program": "our DFT code", "known_error": "These runs use's own PAW data, which differ from the ground state's."}, "notes": ["The gradients are for atoms at rest. Vzz is the tensor's principal value of largest size. A coupling is the size of eQVzz/h, for the isotope's tabulated quadrupole moment Q (Stone, IAEA, INDC(NDS)-0833, 2021). A site's number counts its element's sites in the structure's order.", "Spin–orbit coupling is left out, which can move the gradients at and beside Pt. In our tests it moved some heavy elements' by next to nothing, and Bi's in Bi₂Se₃ by over half."], "caution": "Some of these results are doubtful; see the notes after them.", "structure": {"cell": {"a": 3.932, "c": 7.851}, "sites": [["Mo", "1a", 0, 0, 0], ["Pd", "1b", 0, 0, 0.5], ["Pt", "1c", 0.5, 0.5, 0], ["Pt", "1d", 0.5, 0.5, 0.5], ["Pt", "4i", 0, 0.5, 0.2424]], "relaxed_in": "r²SCAN", "starting_structure": "a calculated one from the Alexandria database"}, "values": {"sites": {"Mo": {"Vzz_1e21_V_per_m2": 1.37, "asymmetry": 0.0, "isotope": "95Mo", "quadrupole_coupling_size_MHz": 0.73, "highest_NQR_line_MHz": 0.219}, "Pd": {"Vzz_1e21_V_per_m2": -0.71, "asymmetry": 0.0, "isotope": "105Pd", "quadrupole_coupling_size_MHz": 11.3, "highest_NQR_line_MHz": 3.39}, "Pt1": {"Vzz_1e21_V_per_m2": -5.12, "asymmetry": 0.0, "Vzz_axis": "along c"}, "Pt2": {"Vzz_1e21_V_per_m2": 2.31, "asymmetry": 0.0, "Vzz_axis": "along c"}, "Pt3": {"Vzz_1e21_V_per_m2": -2.95, "asymmetry": 0.56, "Vzz_axis": "at right angles to c"}}}, "ground_state": {"method": "r²SCAN", "program": "our DFT code", "energy_above_hull_meV_per_atom": 0, "magnetic_order": "none"}, "notes_on_the_results": {"notes": ["By Löwdin's projections in our DFT code, Pt1's d orbitals hold 8.88 electrons, and dxy + dx²−y² − (dxz + dyz)/2 − dz² is −0.05, with z along the axis of Vzz; Pt2's d orbitals hold 8.96 electrons, and dxy + dx²−y² − (dxz + dyz)/2 − dz² is +0.06, with z along the axis of Vzz; Pt3's d orbitals hold 8.91 electrons, and dxy + dx²−y² − (dxz + dyz)/2 − dz² is −0.01, with z along the axis of Vzz. These counts move charge from anions to cations, so they compare only between sites with like neighbours, and to about 0.03 electron. A positive imbalance makes Vzz more positive, but uneven p orbitals, which aren't counted, often outweigh it.", "The gradient at Pd, Pt1, Pt2 and Pt3 is what is left of large parts that cancel. In our repeats of gradients over 0.3 × 10²¹ V/m² that passed our other checks, our DFT code's and VASP's sizes differed by over a quarter at 3 of 36 sites of Pd.", "At Mo and Pd, a coarser mesh of k-points may change the gradient by up to a quarter, or by 0.04 × 10²¹ V/m² where it is small.", "We haven't compared a gradient at Pt1, Pt2 and Pt3 with measurement, so the known error doesn't cover it."]}, "run_times": {"this_property": ["Our DFT code, r²SCAN single point with electric field gradients (8 atoms, 3,150 k-points): 59 s on 4 vCPUs (Intel Xeon).", "Our DFT code, r²SCAN single point with electric field gradients on a coarser k-mesh as a check (8 atoms, 1,536 k-points): 39 s on 4 vCPUs (Intel Xeon).", "Our DFT code, r²SCAN single point (8 atoms, 784 k-points): 24 s on 4 vCPUs (AMD EPYC).", "Together these used 8.1 vCPU-minutes."]}}